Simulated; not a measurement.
{"formula": "KGeAsTe3", "space_group": "P2_1/m", "property": "relaxed structure and formation energy", "method": {"name": "r²SCAN+rVV10", "program": "dft"}, "notes": ["A learned potential took the relaxation's first steps, and DFT finished it. No distortion of lower symmetry was looked for, except any that an order of spins or orbitals brings, so the crystal may be unstable against one.", "The values with spin–orbit coupling rest on a further run, with no atom moved. All the others leave it out.", "The hull is built from a list of measured and predicted phases of these elements, in the same method. Most of those were relaxed by a learned potential and then loosely by DFT, which in a few left the potential's cell as it was.", "A label such as Te1 counts that element's sites, in the structure's order.", "Our list of phases has no other structure of this formula, so none was compared.", "Without spin–orbit coupling, a narrow gap in r²SCAN+rVV10 of a compound of Sb, Te, Hg or Tl can be too wide as well as too narrow.", "With spin–orbit coupling a gap in r²SCAN+rVV10 is usually too narrow, so it needn't be nearer the real one than the gap without."], "values": {"formation_energy_eV_per_atom": -0.358, "energy_above_hull_meV_per_atom": 46, "cohesive_energy_eV_per_atom": 2.95, "band_gap_eV": 0.81, "gap_is_direct": false, "least_direct_gap_eV": 0.9, "density_g_per_cm3": 4.91, "volume_Å3_per_atom": 32.09, "magnetic_order": "none", "formation_energy_with_spin_orbit_eV_per_atom": -0.353, "band_gap_with_spin_orbit_eV": 0.7, "least_direct_gap_with_spin_orbit_eV": 0.85, "dimensions_of_bonding": 3, "is_polar": false, "nearest_neighbours_Å": {"Ge–Te": 2.69, "As–Te": 2.74, "K–Ge": 3.46}, "neighbours": {"K": "1 Ge at 3.46 Å, 7 Te at 3.54 to 3.66 Å and 2 K at 4.12 Å", "Ge": "3 Te (1 at 2.69 and 2 at 2.80 Å), 2 Ge at 2.89 Å and 1 K at 3.46 Å", "As": "6 Te at 2.74 to 3.02 Å", "Te1": "1 Ge at 2.69 Å, 2 As at 2.90 Å and 2 K at 3.60 Å", "Te2": "3 As (1 at 2.74 and 2 at 2.88 Å) and 2 K at 3.54 Å", "Te3": "2 Ge at 2.80 Å, 1 As at 3.02 Å and 3 K (1 at 3.63 and 2 at 3.66 Å)"}, "lowest_mixture_of_other_formulas": [{"formula": "K2GeTe5", "space_group": "I4/mcm", "share_of_atoms": 0.667, "formation_energy_eV_per_atom": -0.584, "structure_is_by_analogy": true}, {"formula": "GeAs2", "space_group": "Pbam", "share_of_atoms": 0.25, "formation_energy_eV_per_atom": -0.059, "structure_is_from": "the Materials Project"}, {"formula": "Te", "share_of_atoms": 0.083}], "energy_above_that_mixture_meV_per_atom": 46}, "structure": {"cell": {"a": 8.97, "b": 4.12, "c": 11.131, "beta": 110.61}, "sites": [["K", "2e", 0.2299, 0.25, 0.2811], ["Ge", "2e", 0.1191, 0.25, 0.5492], ["As", "2e", 0.6364, 0.25, 0.1512], ["Te", "2e", 0.1205, 0.25, 0.7909], ["Te", "2e", 0.602, 0.25, 0.8967], ["Te", "2e", 0.6612, 0.25, 0.429]], "relaxed_in": "r²SCAN+rVV10", "before_relaxation": {"source": "a calculated one from the Alexandria database", "space_group": "P2_1/m", "cell": {"a": 9.163, "b": 4.172, "c": 11.384, "beta": 111.07}, "sites": [["K", "2e", 0.231, 0.25, 0.2818], ["Ge", "2e", 0.119, 0.25, 0.552], ["As", "2e", 0.6361, 0.25, 0.151], ["Te", "2e", 0.1233, 0.25, 0.7919], ["Te", "2e", 0.5979, 0.25, 0.8972], ["Te", "2e", 0.663, 0.25, 0.4243]]}}, "notes_on_the_results": {"notes": ["Through its 2 As, Te1 shares an edge with 1 Te, and corners with 8 Te (Te–As–Te 90 to 178°). Through its 3 As, Te2 shares edges with 3 Te, and corners with 9 Te (Te–As–Te 88 to 178°). Through its 1 As, Te3 shares corners with 5 Te (Te–As–Te 88 to 178°). That count leaves out K and Ge.", "The formation energy is relative to bcc K, diamond Ge, grey As and trigonal Te.", "No moments survive from a start with parallel spins.", "The band gap is indirect, from a point near k = (0, 0.04, 0) to the zone-boundary point k = (0, 0, 0.5). The least direct gap lies at a point near k = (0, 0, 0.1). Here k is in the reciprocal axes of the conventional cell."], "on_the_method": {"known_error": "On compounds with a large volume per atom in our tests, it missed measured formation enthalpies by 0.06 eV per atom and volumes by 1.7% on average. Its competing phases and elements may have used any of our builds. Put on one zero, their energies agreed within 0.13 meV per atom in nine of ten, but about one magnetic run in fifty ended in another state."}}, "run_times": {"relaxation_and_ground_state": ["The learned potential PET-MAD, first guess at the structure, which DFT may not use (12 atoms): 13 s on 4 vCPUs (AMD EPYC).", "r²SCAN+rVV10 single point, 2 runs (12 atoms): 21 s (36 k-points) and 34 s (30 k-points, spin-polarised) on 4 vCPUs (Intel Xeon).", "r²SCAN+rVV10 single point (12 atoms, 120 k-points): 16 s on 16 vCPUs (Intel Xeon).", "r²SCAN+rVV10 relaxation (12 atoms, 48 k-points, 7 steps): 25 s on 16 vCPUs (Intel Xeon).", "r²SCAN+rVV10 single point with band energies, 3 runs (12 atoms, 60 k-points): from 9 s (bands at 19 k-points) to 20 s (bands at 118 k-points) on 16 vCPUs (Intel Xeon), summing to 43 s.", "r²SCAN+rVV10+SOC single point with band energies, 2 runs (12 atoms, 36 k-points): 30 s (bands at 15 k-points) and 30 s (with a search for the band edges over many further k-points) on 16 vCPUs (Intel Xeon).", "Together these used 43 vCPU-minutes."]}}